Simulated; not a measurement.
{"property": "XPS core-level shifts at a defect", "host": "crystalline InGaZnO₄, with Ga and Zn ordered in rows", "formula": "InGaZnO4", "space_group": "P2/m", "defect": "Si on a site of Ga next to a vacancy of In", "symbol": "Si_Ga–v_In(-2)", "charge": -2, "series": ["Core-level shifts of Si in crystalline InGaZnO₄, with Ga and Zn ordered in rows", "Core-level shifts of the host's atoms around a guest on a site of Ga next to a vacancy of In in crystalline InGaZnO₄, with Ga and Zn ordered in rows"], "method": "Every value is calculated by DFT, and not measured, in the plane-wave PAW program VASP 6.6.1. The cell has 168 sites, on a lattice from r²SCAN in our DFT code, with one mean-value k-point, a cutoff of 410 eV, a finer grid for the density than usual and the PAW files Ga_d_GW, In_d, O, Si_GW and Zn. The start is the lowest state of this charge in an earlier search of many sites, shapes and spins, in r²SCAN and HSE06. Its relaxation is in the meta-GGA r²SCAN, as a closed shell. That state's bonds, charges and core levels are used to choose at most three atoms, within 5.5 Å of the defect. On that structure, r²SCAN, the screened hybrid HSE06 and the GGA PBEsol give each one's binding energy as the difference of two total energies (ΔSCF), without and with a whole core hole. Its electron leaves the cell, the valence electrons relax, and the atoms and the other core electrons are held. The hole has no spin, and there is no spin–orbit coupling. Such an energy holds a constant of the PAW file, so only its shift is given, from a reference in the same supercell. Our own code aligns each cell with the perfect one by its far atoms' core levels, and takes out the potential of a charged defect's images, as Kumagai and Oba's point charges (Phys. Rev. B 89, 195205) in the crystal's calculated static permittivity. Bader charges are from critic2, with the smooth valence density summed in the whole density's basins, so they can differ from all-electron ones. The warm-ups start from neutral atoms' density, which in a charged cell draws a harmless warning from VASP's mixer (BRMIX).", "definitions": "A positive shift is to a higher binding energy. It's that between two peaks of one sample, with one Fermi level, in the limit of few defects. A defect that moves the Fermi level also moves all the peaks together, which isn't counted. A charged defect's own potential is counted, with no screening by free carriers or by a nearby defect of the other sign. The initial-state part is from the Kohn–Sham core level in the ground state, and the screening part is the rest, which is negative where the electrons screen the hole better than at the reference. The final state is the one that an SCF with a closed shell reached, and there are no satellites, widths or intensities. Few atoms lie beside a dilute defect, so a shift doesn't show that its peak could be seen. A small v is a vacancy.", "lab_check": "This method missed its lab check, whose mark was a mean miss of 25%. On 36 shifts of a host's atom with one or two known bonds changed, r²SCAN's mean miss was 0.63 eV, or 56% of the measured shifts' mean size (59% in HSE06 and 52% in PBEsol). Of the 34 that were measured at 0.3 eV or more, it gave 33 the right sign and 1 almost no shift, but it gave the smaller shift of Si–H in silicon the wrong sign. All are lines of O, C, Si, Ge or As, so no metal's line was checked, and none was measured at a lone defect in a bulk crystal. They are of the same bond at a surface, at an interface or in a film, where its strain, screening and charge differ. Our shift was too large in 13 of the 14 where our defect was charged (mostly O–H), and too small in 15 of the 22 where it was neutral. On 6 shifts between two forms of a guest, mostly in heavily doped or implanted samples, r²SCAN's mean miss was 2.55 eV (89%), with every sign right. Most of that miss is from two shifts in SiO₂ between forms of opposite charge, which it made about 2.5 times too large.", "known_error": "In our tests in r²SCAN, a cell about twice as large moved 35 shifts at 16 charged defects by a mean 0.02 eV (1.5% of their mean size) and at most 0.08, and 12 shifts at 6 neutral ones by a mean 0.04 eV (6%) and at most 0.15, at a deep defect in silicon. A cutoff of 600 eV with harder PAW files for the light elements moved 20 shifts by a mean 0.01 eV (0.7%). Like atoms' core levels in the perfect cells differ by up to 0.04 eV, and mostly by under 0.01, so a shift of under 0.1 eV means little. Searching 61 defects again, with three times the random moves, found a lower state at 7 of their 183 stable charges (4%).", "notes": ["In our tests on a few gas molecules, the frozen core of this PAW file for Si made Si 2p shifts about 10% larger than all-electron ΔSCF's in PySCF with bonds to F or Cl, and about 20% with bonds to O."], "lines": [{"line": "Si 2p", "atom": "Si1", "which": "the defect's own Si", "neighbours_in_r²SCAN": "4 O at 1.62 to 1.68 Å", "Bader_charge_in_r²SCAN_e": 3.2, "against": "the line of Si_Ga(+1) in the same crystal", "shift_eV": {"r²SCAN": -1.03, "HSE06": -1.03, "PBEsol": -0.99}, "agreement_between_methods": "The three methods agree on the sign. They span 0.04 eV, or 4% of their mean size.", "parts_in_r²SCAN_eV": {"initial_state": -1.04, "screening": 0.01}, "alignment_and_images_included_in_r²SCAN_eV": -0.96, "reference_sites_in_r²SCAN": [{"neighbours": "4 O at 1.64 to 1.67 Å", "Bader_charge_e": 3.2}]}, {"line": "O 1s", "atom": "O3", "which": "the O whose bonds the defect changes most, or one of several such, which is on or near a site of its own, 1.7 Å from the nearest part of the defect", "neighbours_in_r²SCAN": "1 Si at 1.65 Å and 2 Zn at 2.04 to 2.05 Å", "Bader_charge_in_r²SCAN_e": -1.5, "against": "the line of O on the same kind of site in the perfect crystal", "shift_eV": {"r²SCAN": 0.16, "HSE06": 0.17, "PBEsol": 0.08}, "shift_from_the_mean_line_of_all_its_sites_eV": {"r²SCAN": 0.23, "HSE06": 0.24, "PBEsol": 0.17}, "agreement_between_methods": "The three methods don't settle the sign, as at least one is within 0.1 eV of zero. They span 0.09 eV, or 66% of their mean size.", "parts_in_r²SCAN_eV": {"initial_state": -0.22, "screening": 0.38}, "alignment_and_images_included_in_r²SCAN_eV": -0.66, "reference_sites_in_r²SCAN": [{"is_this_atom's": true, "share": 0.25, "neighbours": "2 Ga at 1.88 to 2.15 Å and 2 Zn at 1.97 to 1.98 Å", "Bader_charge_e": -1.3, "shift_from_the_mean_eV": 0.07}, {"share": 0.25, "neighbours": "2 Ga at 1.89 to 1.90 Å and 2 Zn at 1.99 to 2.34 Å", "Bader_charge_e": -1.3, "shift_from_the_mean_eV": 0.27}, {"share": 0.25, "neighbours": "1 Zn at 1.98 Å and 3 In at 2.15 to 2.17 Å", "Bader_charge_e": -1.28, "shift_from_the_mean_eV": -0.24}, {"share": 0.25, "neighbours": "1 Ga at 1.94 Å and 3 In at 2.21 to 2.23 Å", "Bader_charge_e": -1.3, "shift_from_the_mean_eV": -0.1}]}, {"line": "O 1s", "atom": "O7", "which": "of the O at and around the defect, the one with the largest initial-state shift, which is on or near a site of its own, 2.4 Å from the nearest part of the defect", "neighbours_in_r²SCAN": "1 Zn at 1.89 Å and 2 In at 2.05 to 2.06 Å", "Bader_charge_in_r²SCAN_e": -1.25, "against": "the line of O on the same kind of site in the perfect crystal", "shift_eV": {"r²SCAN": -1.52, "HSE06": -1.56, "PBEsol": -1.46}, "shift_from_the_mean_line_of_all_its_sites_eV": {"r²SCAN": -1.75, "HSE06": -1.8, "PBEsol": -1.69}, "agreement_between_methods": "The three methods agree on the sign. They span 0.10 eV, or 7% of their mean size.", "parts_in_r²SCAN_eV": {"initial_state": -1.66, "screening": 0.14}, "alignment_and_images_included_in_r²SCAN_eV": -0.66, "reference_sites_in_r²SCAN": [{"share": 0.25, "neighbours": "2 Ga at 1.88 to 2.15 Å and 2 Zn at 1.97 to 1.98 Å", "Bader_charge_e": -1.3, "shift_from_the_mean_eV": 0.07}, {"share": 0.25, "neighbours": "2 Ga at 1.89 to 1.90 Å and 2 Zn at 1.99 to 2.34 Å", "Bader_charge_e": -1.3, "shift_from_the_mean_eV": 0.27}, {"is_this_atom's": true, "share": 0.25, "neighbours": "1 Zn at 1.98 Å and 3 In at 2.15 to 2.17 Å", "Bader_charge_e": -1.28, "shift_from_the_mean_eV": -0.24}, {"share": 0.25, "neighbours": "1 Ga at 1.94 Å and 3 In at 2.21 to 2.23 Å", "Bader_charge_e": -1.3, "shift_from_the_mean_eV": -0.1}]}], "structure_in_r²SCAN": {"shape": "One Si lies 0.32 Å from a 5-fold site of Ga, with 4 O at 1.62 to 1.68 Å. A 6-fold site of In is empty, 3.35 Å from the Si. The empty site of In is of kind 2 of 2, which has 6 O at 2.15 to 2.21 Å in the perfect crystal.", "largest_force_eV_per_Å": 0.03, "triplet_above_the_closed_shell_at_this_structure_and_k_point_eV": 2.52, "nearest_and_most_shifted_atoms": {"columns": "atom, x, y and z (Å from the defect's middle), Bader charge (e), and initial-state shift (eV; Ga 2p, In 3d, O 1s, Si 2p and Zn 2p) from its own site in the perfect crystal, or for one of the defect's own atoms from its reference", "rows": ["Si1 0.014 0.962 -1.373 +3.20 -1.04", "O2 0.005 1.114 0.240 -1.49 -0.91", "O3 1.381 1.734 -1.895 -1.50 -0.22", "O4 0.046 -0.645 -1.811 -1.49 -0.17", "O5 -1.382 1.765 -1.863 -1.49 -0.02", "O6 -1.841 -2.005 0.260 -1.26 -1.64", "O7 1.848 0.086 2.503 -1.25 -1.66", "O8 1.843 -1.987 0.135 -1.28 -1.38", "O9 -0.035 -3.125 2.590 -1.28 -1.46", "O10 -1.910 0.080 2.629 -1.28 -1.42", "O11 0.025 0.964 -4.148 -1.30 -0.95", "In12 1.576 -3.704 1.358 +1.94 -0.83", "In13 -1.634 1.803 1.475 +1.96 -0.73", "Zn14 1.638 3.730 -1.561 +1.33 -0.17", "Ga15 -1.608 3.742 -1.664 +1.92 -0.10", "In16 -1.646 -3.752 1.364 +1.93 -0.95", "In17 3.230 -0.943 1.371 +1.93 -0.95"]}, "references": {"Si_Ga(+1)": "One Si lies 0.30 Å from a 5-fold site of Ga, with 4 O at 1.64 to 1.67 Å."}, "primitive_cell_Å": ["6.6346 0.0248 0.0275", "-1.6479 2.8543 0.0000", "1.6985 0.9806 8.6074"], "supercell_matrix": [[-2, -3, 1], [0, 3, -1], [-1, -3, -1]], "nearest_image_Å": 13.2}, "run_times": ["r²SCAN relaxation in VASP, with core levels and a triplet's single point, 2 runs (167 to 168 atoms): 1,553 to 3,340 s each on 16 vCPUs (Intel Xeon).", "r²SCAN relaxation of the perfect cell in VASP, with core levels (168 atoms): 1,183 s on 16 vCPUs (AMD EPYC).", "r²SCAN single point in VASP, and its Bader charges in critic2, 3 runs (167 to 168 atoms): 760 to 1,030 s each on 16 vCPUs (AMD EPYC).", "r²SCAN single points without a core hole and with each, in VASP, from a semilocal warm-up, 3 runs (167 to 168 atoms): 2,365 to 3,338 s each on 16 vCPUs (AMD EPYC).", "HSE06 single point without a core hole, in VASP, from a semilocal warm-up, 3 runs (167 to 168 atoms): 2,669 to 3,777 s each on 16 vCPUs (AMD EPYC, Intel Xeon).", "HSE06 single point with a core hole, in VASP, from a semilocal warm-up, 8 runs (167 to 168 atoms): 2,747 to 3,979 s each on 16 vCPUs (AMD EPYC, Intel Xeon).", "PBEsol single points without a core hole and with each, in VASP, from a semilocal warm-up, 3 runs (167 to 168 atoms): 1,102 to 3,202 s each on 16 vCPUs (AMD EPYC).", "PBEsol single point without a core hole, in VASP, from a semilocal warm-up (168 atoms): 293 s on 16 vCPUs (AMD EPYC)."]}